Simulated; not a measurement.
{"material": "amorphous Zr₄₂Al₂₃Hf₁₈Si₁₇ oxide", "nominal_atomic_percent": {"Al": 7.97, "Hf": 6.24, "O": 65.34, "Si": 5.89, "Zr": 14.56}, "how_its_cells_were_made": "The learned potential PET-MAD-S 1.6 cooled 6 melts of about 100 atoms (starting temperature 3300 to 3900 K) at 74 to 87 K/ps, with its pressure corrected to DFT's, to 45% of their starting temperature, and then to 300 K in a few ps. VASP, in r²SCAN+rVV10 without spin, then relaxed each glass's atoms and volume at 0 K. Springs kept the hot anions from pairing. So fast a quench leaves more disorder than a real glass has, and the composition may really crystallise or unmix.", "cell": "Number 6 of 6. One cell's values scatter about the glass's.", "atoms_in_the_cell": {"Al": 8, "Hf": 6, "O": 66, "Si": 6, "Zr": 15}, "structure": {"method": "A learned potential's quench, last relaxed in r²SCAN+rVV10 by our DFT code.", "cubic_cell_side_angstrom": 10.723, "positions_angstrom": {"Al": [[6.93, 0.1, 6.56], [8.31, 6.55, 5.54], [9.81, 2.97, 7.64], [3.13, 8.53, 2.55], [9.85, 10.07, 7.4], [1.2, 6.84, 0.74], [4.54, 8.92, 5.78], [2.92, 5.84, 4.18]], "Hf": [[5.64, 5.09, 0.02], [8.71, 7.14, 0.75], [0.67, 7.87, 5.18], [8.27, 9.44, 3.5], [4.61, 3.68, 2.76], [6.1, 6.71, 3.66]], "O": [[5.37, 7.63, 8.54], [9.43, 10.23, 2.07], [6.24, 4.98, 8.81], [7.78, 5.52, 10.67], [7.55, 8.51, 10.49], [0.63, 7.36, 7.32], [0.26, 1.3, 4.1], [1.84, 2.73, 1.4], [10.52, 9.29, 8.88], [7.6, 6.38, 7.14], [8.23, 9.6, 7.27], [6.67, 10.35, 2.44], [0.14, 9.75, 5.99], [5.47, 9.9, 10.15], [0.11, 3.83, 3.26], [4.0, 9.92, 1.66], [1.85, 5.62, 5.52], [0.08, 2.93, 5.96], [9.26, 0.88, 10.26], [10.66, 8.03, 1.14], [2.59, 4.55, 2.99], [10.31, 8.65, 3.61], [3.39, 1.24, 10.63], [4.52, 9.96, 4.4], [6.3, 2.83, 3.55], [2.8, 1.7, 5.7], [7.55, 7.88, 4.68], [10.39, 4.69, 7.95], [4.57, 3.52, 0.83], [4.81, 7.86, 2.75], [2.51, 3.6, 7.84], [10.07, 1.13, 7.56], [5.88, 1.56, 5.92], [8.74, 2.95, 4.27], [4.59, 5.31, 4.02], [6.27, 5.06, 2.11], [7.56, 0.07, 4.85], [5.24, 7.03, 0.27], [0.88, 5.19, 1.1], [3.37, 6.3, 7.82], [2.35, 7.48, 3.87], [0.89, 10.56, 0.79], [8.87, 3.22, 9.3], [2.98, 9.23, 6.54], [5.79, 9.51, 6.81], [0.98, 2.49, 9.64], [3.99, 1.73, 2.98], [9.51, 6.91, 9.39], [8.93, 2.99, 1.23], [3.53, 5.23, 10.15], [6.78, 0.58, 8.34], [9.99, 6.58, 5.28], [4.61, 2.87, 8.97], [6.87, 2.13, 10.71], [1.71, 9.72, 2.8], [5.05, 7.22, 5.52], [1.63, 0.29, 7.94], [2.71, 7.58, 1.06], [7.39, 5.25, 4.63], [7.39, 7.86, 2.21], [1.31, 6.96, 9.68], [2.95, 9.15, 9.2], [9.05, 5.87, 2.29], [5.23, 4.11, 6.38], [8.23, 3.54, 6.97], [4.12, 0.56, 7.97]], "Si": [[0.12, 7.69, 8.81], [2.99, 10.1, 7.92], [8.48, 2.26, 10.58], [1.28, 4.05, 2.14], [10.34, 2.75, 4.38], [0.16, 9.48, 2.11]], "Zr": [[5.33, 6.07, 7.24], [4.09, 2.45, 7.01], [5.41, 1.17, 9.73], [2.65, 0.69, 1.7], [8.36, 5.19, 8.69], [3.58, 7.31, 9.72], [0.42, 0.65, 9.74], [5.84, 8.9, 1.17], [6.96, 3.37, 5.52], [6.75, 9.13, 8.7], [8.19, 4.2, 2.59], [1.55, 5.32, 7.39], [5.64, 0.69, 3.82], [2.85, 3.24, 10.06], [1.02, 0.98, 5.99]]}}, "density": {"method": "The volume that VASP's r²SCAN+rVV10 gave after the learned potential's quench.", "known_error": "It was 4% from the measured density (root mean square) in 45 oxide glasses and dense films.", "g_per_cm3": 5.23}, "thermal_conductivity": {"method": "Calculated by the harmonic theory of Allen and Feldman, in r²SCAN+rVV10 without spin, by our plane-wave PAW DFT code. That relaxed the cell's atoms again at its volume, to 0.003 eV/Å, and found its force constants by perturbation theory, at 500 eV and Γ. They were interpolated to 4×4×4 wavevectors, with the long-ranged forces of the Born charges. A mode's diffusivity sums its couplings to the others by the heat flux, and we gave that sum's delta function a Gaussian's standard deviation of 1.3 meV, which is four spacings of the lower half of the modes. The modes have Bose–Einstein statistics, and the structure is frozen at every temperature. Anharmonicity, the long free paths of sound waves, any electrons' heat and a film's interfaces are left out.", "known_error": "It usually reads low, and it failed its check on films. For about 55 bulk oxide glasses at room temperature, it gave a median 0.8 of the measured value, and 0.65 to 1.1 for eight in ten. About a quarter of those were measured as diffusivities, which we multiplied by our own heat capacities. For 19 oxide and nitride films the median was 0.8 too, but that range was 0.5 to 1.6, and it predicted the changes between one laboratory's films no better than assuming none. In–Zn and In–Ga–Zn oxides read 0.45 to 0.75, and no oxide of Hf or Zr could be checked. Other temperatures are nearly unchecked, and the cold values can be much lower still, as Si₃N₄'s was at 100 K.", "at_300_k_w_per_m_k": 0.907, "along_x_y_and_z_at_300_k_w_per_m_k": [0.921, 0.874, 0.927], "by_temperature_w_per_m_k": {"100 K": 0.419, "150 K": 0.602, "200 K": 0.738, "250 K": 0.836, "300 K": 0.907, "400 K": 0.998, "500 K": 1.05, "600 K": 1.08}}, "dielectric_response": {"method": "Perturbation theory in r²SCAN+rVV10 by our DFT code, on a shifted 2×2×2 mesh, with the ions' part from the harmonic modes at Γ. One soft mode can dominate that part in a cell.", "known_error": "These weren't themselves checked against measurements. In 356 oxide cells both constants were a median 2% above those of a method in VASP, whose static constant erred by about 25% against measured oxides. That one was 1.6 to 1.8 times too high for five of nine films with much La or Zr, and only 0.4 to 0.6 of the four highest measured constants, those of Nb₂O₅, SrTa₂O₆, LaLuO₃ and a bismuth borate.", "electronic_dielectric_constant": 3.79, "static_dielectric_constant": 14.1, "mean_born_charges_e": {"Al": 2.96, "Hf": 4.73, "O": -2.23, "Si": 3.59, "Zr": 4.92}}, "run_times": ["r²SCAN+rVV10 relaxation, perturbation theory with a field and Allen–Feldman sums in our DFT code (101 atoms): 519 s on 16 vCPUs (AMD EPYC)."]}